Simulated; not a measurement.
{"pair": "Li–Ge", "atomic_numbers": [3, 32], "series": ["Short-range repulsion between Li and another atom", "Short-range repulsion between Ge and another atom"], "about": "The energy of two neutral atoms as they're pushed together, over that of the separate atoms in the same method. It sets how an ion scatters and slows in plasma etching, sputtering and implantation. Each value is that of the lowest electronic state found with the nuclei at rest. A real collision can be too fast to stay in that state, and can eject electrons, and in a solid the neighbours change the last few eV.", "method": "All-electron calculations in PySCF, spin-unrestricted, with scalar relativity (spin-free X2C), Gaussian nuclei, density fitting and no spin–orbit coupling. The basis is Dyall's uncontracted all-electron triple-zeta one, to which we added even-tempered diffuse functions, and d and f functions in its gaps. It has no counterpoise correction. Of the functionals, r²SCAN is the main one, and only ωB97M-V has a term for dispersion.", "search": "At each distance r²SCAN searched the spins and the numbers of filled σ, π, δ and φ orbitals, in the like double-zeta basis, with real orbitals and the symmetry C2v. It moved one electron at a time, tried the neighbouring distances' configurations and orbitals, and tried opposite spins on the two atoms. The other methods ranked up to twelve of its configurations within 2 eV of its lowest, in that basis. Its own lowest few and each of theirs were then run in the triple-zeta basis, where each method gives its lowest. They all start from r²SCAN's orbitals, so they can miss a state that it puts higher or lacks, as where Hartree–Fock would part the two spins further, or slide into another of the same symmetry. No solution's stability was tested, so one may be a saddle point, and too high. For each free atom, up to eight within 2 eV were run in every method. A d-block atom was also run from every high-spin filling of its s and d orbitals, and of their hybrids. Under about 100 eV, Hartree–Fock then made a like search of its own for the pair, and gives the lower of its two results. MP2 and CCSD(T) weren't run on that search's states.", "correlated_methods": "CCSD(T) is unrestricted MP2 in the triple-zeta basis, plus the difference between CCSD(T) and MP2 in the double-zeta one, without its highest empty orbitals. For the pair it's the lowest over the configurations that are lowest in r²SCAN, ωB97M-V or MP2. A run with an amplitude over 0.6 has broken down, and isn't counted, for the pair or for an atom. CCSD(T) also needs the same Hartree–Fock determinant in both bases. So under 100 eV it isn't given where a jump in the difference between their MP2 correlation energies suggests otherwise, as at about 0.2% of points. MP2 and CCSD(T) correlate all 35 electrons.", "formulas": "ZBL, Kr–C and Molière aren't calculations of this pair. They're the general screened Coulomb formulas that simulators of sputtering and implantation use, with the last two on Firsov's screening length, as in SDTrimSP's manual (Mutzke et al., report IPP 2019-02).", "numerical_checks": "A sample of 89 pairs was searched again, about twice as widely. Atoms with open d shells are the hardest to search, and there is one such atom in 39 of those pairs, and two in 14. Of the sample's 1845 distances, the second search was over 0.05 eV lower at 5 (at worst by 0.08 eV, for Mg–La at 2.2 Å, or 4% of its energy of 2.11 eV), and the first at 4 (at worst by 0.12 eV, for Br–Zr at 2 Å, or 7.1% of its energy of -1.67 eV). At 24 test geometries of 12 pairs, a much finer grid, exact integrals on the same density, and dropping fewer nearly dependent functions each moved r²SCAN's repulsion by at most 0.004 eV, and at most 0.7%.", "lab_check": "This sort of pair hasn't been checked against measurements, which we have only for pairs of noble gases. Pairs of noble gases missed our check against 26 curves of 14 pairs, which were fitted to the scattering of fast beams between 1954 and 1974, and mostly come from one review (Leonas, Sov. Phys. Usp. 15, 266 (1973)). At the middles of those curves, from 0.4 to 78 eV, r²SCAN's closest approach is off by a mean 5.4% (the mark was 5%, the signed mean is +3.7% and the worst 13%), CCSD(T)'s by 5.4% and the ZBL formula's by 9.7%. In its changes between pairs, of a mean 0.61 Å, r²SCAN is off by 21% (the mark was a third), with the right sign in 219 of the 222 over 0.1 Å.", "free_atoms_in_r²SCAN": {"Li": {"spin": 1, "highest_filled_level_eV": -3.26}, "Ge": {"spin": 2, "highest_filled_level_eV": -4.69}}, "energies_eV": [{"distance_Å": 0.07, "r²SCAN": 11631.1, "LDA": 11629.8, "PBE0": 11630.9, "ωB97M-V": 11631.8, "Hartree–Fock": 11632.5, "MP2": 11630.9, "CCSD(T)": 11630.5, "ZBL": 11798.2, "Kr–C": 11975.1, "Molière": 11398.5}, {"distance_Å": 0.1, "r²SCAN": 6807.2, "LDA": 6804.9, "PBE0": 6806.9, "ωB97M-V": 6807.6, "Hartree–Fock": 6808.6, "MP2": 6807.1, "CCSD(T)": 6806.6, "ZBL": 6910.7, "Kr–C": 6999.2, "Molière": 6682.9}, {"distance_Å": 0.125, "r²SCAN": 4742.3, "LDA": 4739.6, "PBE0": 4741.9, "ωB97M-V": 4742.7, "Hartree–Fock": 4743.7, "MP2": 4742.3, "CCSD(T)": 4741.8, "ZBL": 4819.4, "Kr–C": 4876.3, "Molière": 4665.0}, {"distance_Å": 0.15, "r²SCAN": 3448.0, "LDA": 3445.5, "PBE0": 3447.7, "ωB97M-V": 3448.4, "Hartree–Fock": 3449.2, "MP2": 3448.0, "CCSD(T)": 3447.5, "ZBL": 3527.2, "Kr–C": 3571.0, "Molière": 3421.2}, {"distance_Å": 0.2, "r²SCAN": 1966.4, "LDA": 1964.7, "PBE0": 1966.4, "ωB97M-V": 1966.7, "Hartree–Fock": 1967.0, "MP2": 1966.2, "CCSD(T)": 1965.6, "ZBL": 2074.0, "Kr–C": 2112.9, "Molière": 2032.7}, {"distance_Å": 0.25, "r²SCAN": 1209.6, "LDA": 1208.2, "PBE0": 1209.6, "ωB97M-V": 1209.9, "Hartree–Fock": 1209.9, "MP2": 1209.3, "CCSD(T)": 1208.7, "ZBL": 1321.9, "Kr–C": 1361.5, "Molière": 1322.4}, {"distance_Å": 0.3, "r²SCAN": 794.3, "LDA": 792.8, "PBE0": 794.4, "ωB97M-V": 794.7, "Hartree–Fock": 794.9, "MP2": 794.2, "CCSD(T)": 793.7, "ZBL": 888.9, "Kr–C": 927.3, "Molière": 915.5}, {"distance_Å": 0.35, "r²SCAN": 552.0, "LDA": 550.2, "PBE0": 552.1, "ωB97M-V": 552.4, "Hartree–Fock": 553.2, "MP2": 552.1, "CCSD(T)": 551.7, "ZBL": 621.6, "Kr–C": 656.7, "Molière": 663.1}, {"distance_Å": 0.4, "r²SCAN": 400.9, "LDA": 398.9, "PBE0": 401.1, "ωB97M-V": 401.5, "Hartree–Fock": 403.0, "MP2": 401.4, "CCSD(T)": 401.1, "ZBL": 448.1, "Kr–C": 478.7, "Molière": 496.7}, {"distance_Å": 0.45, "r²SCAN": 299.7, "LDA": 297.5, "PBE0": 300.1, "ωB97M-V": 300.4, "Hartree–Fock": 302.7, "MP2": 300.4, "CCSD(T)": 300.4, "ZBL": 331.0, "Kr–C": 357.0, "Molière": 381.7}, {"distance_Å": 0.5, "r²SCAN": 227.2, "LDA": 224.9, "PBE0": 227.6, "ωB97M-V": 227.9, "Hartree–Fock": 230.7, "MP2": 227.9, "CCSD(T)": 228.0, "ZBL": 249.6, "Kr–C": 271.1, "Molière": 299.0}, {"distance_Å": 0.6, "r²SCAN": 132.4, "LDA": 130.5, "PBE0": 132.8, "ωB97M-V": 132.9, "Hartree–Fock": 135.5, "MP2": 132.8, "CCSD(T)": 133.0, "ZBL": 149.0, "Kr–C": 163.5, "Molière": 191.5}, {"distance_Å": 0.7, "r²SCAN": 78.74, "LDA": 77.19, "PBE0": 79.07, "ωB97M-V": 79.04, "Hartree–Fock": 81.12, "MP2": 79.05, "CCSD(T)": 79.12, "ZBL": 93.6, "Kr–C": 103.3, "Molière": 127.4}, {"distance_Å": 0.8, "r²SCAN": 48.49, "LDA": 47.18, "PBE0": 48.77, "ωB97M-V": 48.69, "Hartree–Fock": 50.47, "MP2": 48.76, "CCSD(T)": 48.76, "ZBL": 61.06, "Kr–C": 67.73, "Molière": 87.02}, {"distance_Å": 0.9, "r²SCAN": 31.09, "LDA": 29.94, "PBE0": 31.33, "ωB97M-V": 31.23, "Hartree–Fock": 32.86, "MP2": 31.36, "CCSD(T)": 31.32, "ZBL": 41.02, "Kr–C": 45.7, "Molière": 60.52}, {"distance_Å": 1.0, "r²SCAN": 20.7, "LDA": 19.66, "PBE0": 20.9, "ωB97M-V": 20.78, "Hartree–Fock": 22.33, "MP2": 20.97, "CCSD(T)": 20.91, "ZBL": 28.21, "Kr–C": 31.57, "Molière": 42.67}, {"distance_Å": 1.1, "r²SCAN": 14.17, "LDA": 13.22, "PBE0": 14.34, "ωB97M-V": 14.2, "Hartree–Fock": 15.73, "MP2": 14.44, "CCSD(T)": 14.37, "ZBL": 19.77, "Kr–C": 22.22, "Molière": 30.41}, {"distance_Å": 1.2, "r²SCAN": 9.868, "LDA": 8.989, "PBE0": 9.998, "ωB97M-V": 9.855, "Hartree–Fock": 11.37, "MP2": 10.13, "CCSD(T)": 10.04, "ZBL": 14.09, "Kr–C": 15.89, "Molière": 21.86}, {"distance_Å": 1.3, "r²SCAN": 6.904, "LDA": 6.087, "PBE0": 7.006, "ωB97M-V": 6.857, "Hartree–Fock": 8.345, "MP2": 7.141, "CCSD(T)": 7.046, "ZBL": 10.18, "Kr–C": 11.5, "Molière": 15.82}, {"distance_Å": 1.4, "r²SCAN": 4.808, "LDA": 4.047, "PBE0": 4.887, "ωB97M-V": 4.735, "Hartree–Fock": 5.88, "MP2": 5.019, "CCSD(T)": 4.912, "ZBL": 7.449, "Kr–C": 8.412, "Molière": 11.52}, {"distance_Å": 1.5, "r²SCAN": 2.866, "LDA": 2.485, "PBE0": 3.037, "ωB97M-V": 3.149, "Hartree–Fock": 3.867, "MP2": 3.04, "CCSD(T)": 3.101, "ZBL": 5.514, "Kr–C": 6.204, "Molière": 8.436}, {"distance_Å": 1.6, "r²SCAN": 1.399, "LDA": 1.068, "PBE0": 1.564, "ωB97M-V": 1.668, "Hartree–Fock": 2.341, "MP2": 1.55, "CCSD(T)": 1.613, "ZBL": 4.125, "Kr–C": 4.608, "Molière": 6.203}, {"distance_Å": 1.8, "r²SCAN": -0.464, "LDA": -0.703, "PBE0": -0.297, "ωB97M-V": -0.203, "Hartree–Fock": 0.373, "MP2": -0.33, "CCSD(T)": -0.272, "ZBL": 2.377, "Kr–C": 2.585, "Molière": 3.392}, {"distance_Å": 2.0, "r²SCAN": -1.393, "LDA": -1.562, "PBE0": -1.217, "ωB97M-V": -1.127, "Hartree–Fock": -0.631, "MP2": -1.256, "CCSD(T)": -1.207, "ZBL": 1.418, "Kr–C": 1.474, "Molière": 1.878}], "closest_approach": {"about": "The turning point of a head-on collision with that energy in the centre-of-mass frame, by interpolating each method's energies.", "values": [{"energy_eV": 1, "distance_Å": {"r²SCAN": 1.633, "LDA": 1.606, "PBE0": 1.648, "ωB97M-V": 1.657, "Hartree–Fock": 1.721, "MP2": 1.646, "CCSD(T)": 1.652, "ZBL": 2.142, "Kr–C": 2.141, "Molière": 2.217}, "formulas'_errors_in_%_of_r²SCAN's_distance": {"ZBL": 31.2, "Kr–C": 31.1, "Molière": 35.7}, "of_the_methods_but_Hartree–Fock": {"spread_in_%_of_r²SCAN's_distance": 3.1, "against_ZBL": "all stop the atoms closer together"}}, {"energy_eV": 3, "distance_Å": {"r²SCAN": 1.492, "LDA": 1.465, "PBE0": 1.502, "ωB97M-V": 1.51, "Hartree–Fock": 1.554, "MP2": 1.502, "CCSD(T)": 1.506, "ZBL": 1.714, "Kr–C": 1.748, "Molière": 1.841}, "formulas'_errors_in_%_of_r²SCAN's_distance": {"ZBL": 14.9, "Kr–C": 17.1, "Molière": 23.4}, "of_the_methods_but_Hartree–Fock": {"spread_in_%_of_r²SCAN's_distance": 3.0, "against_ZBL": "all stop the atoms closer together"}}, {"energy_eV": 10, "distance_Å": {"r²SCAN": 1.196, "LDA": 1.172, "PBE0": 1.2, "ωB97M-V": 1.196, "Hartree–Fock": 1.242, "MP2": 1.204, "CCSD(T)": 1.201, "ZBL": 1.306, "Kr–C": 1.344, "Molière": 1.445}, "formulas'_errors_in_%_of_r²SCAN's_distance": {"ZBL": 9.1, "Kr–C": 12.4, "Molière": 20.8}, "of_the_methods_but_Hartree–Fock": {"spread_in_%_of_r²SCAN's_distance": 2.6, "against_ZBL": "all stop the atoms closer together"}}, {"energy_eV": 30, "distance_Å": {"r²SCAN": 0.908, "LDA": 0.9, "PBE0": 0.91, "ωB97M-V": 0.91, "Hartree–Fock": 0.923, "MP2": 0.911, "CCSD(T)": 0.91, "ZBL": 0.983, "Kr–C": 1.014, "Molière": 1.104}, "formulas'_errors_in_%_of_r²SCAN's_distance": {"ZBL": 8.2, "Kr–C": 11.6, "Molière": 21.5}, "of_the_methods_but_Hartree–Fock": {"spread_in_%_of_r²SCAN's_distance": 1.2, "against_ZBL": "all stop the atoms closer together"}}, {"energy_eV": 100, "distance_Å": {"r²SCAN": 0.653, "LDA": 0.65, "PBE0": 0.654, "ωB97M-V": 0.654, "Hartree–Fock": 0.658, "MP2": 0.654, "CCSD(T)": 0.654, "ZBL": 0.685, "Kr–C": 0.708, "Molière": 0.763}, "formulas'_errors_in_%_of_r²SCAN's_distance": {"ZBL": 4.9, "Kr–C": 8.3, "Molière": 16.8}, "of_the_methods_but_Hartree–Fock": {"spread_in_%_of_r²SCAN's_distance": 0.6, "against_ZBL": "all stop the atoms closer together"}}, {"energy_eV": 300, "distance_Å": {"r²SCAN": 0.4498, "LDA": 0.4485, "PBE0": 0.45, "ωB97M-V": 0.4503, "Hartree–Fock": 0.4516, "MP2": 0.4502, "CCSD(T)": 0.4502, "ZBL": 0.4671, "Kr–C": 0.4813, "Molière": 0.4993}, "formulas'_errors_in_%_of_r²SCAN's_distance": {"ZBL": 3.8, "Kr–C": 7.0, "Molière": 11.0}, "of_the_methods_but_Hartree–Fock": {"spread_in_%_of_r²SCAN's_distance": 0.4, "against_ZBL": "all stop the atoms closer together"}}, {"energy_eV": 1000, "distance_Å": {"r²SCAN": 0.2718, "LDA": 0.2716, "PBE0": 0.2718, "ωB97M-V": 0.2718, "Hartree–Fock": 0.2718, "MP2": 0.2717, "CCSD(T)": 0.2717, "ZBL": 0.2846, "Kr–C": 0.2897, "Molière": 0.2873}, "formulas'_errors_in_%_of_r²SCAN's_distance": {"ZBL": 4.7, "Kr–C": 6.6, "Molière": 5.7}, "of_the_methods_but_Hartree–Fock": {"spread_in_%_of_r²SCAN's_distance": 0.1, "against_ZBL": "all stop the atoms closer together"}}, {"energy_eV": 3000, "distance_Å": {"r²SCAN": 0.1616, "LDA": 0.1615, "PBE0": 0.1616, "ωB97M-V": 0.1616, "Hartree–Fock": 0.1616, "MP2": 0.1616, "CCSD(T)": 0.1616, "ZBL": 0.1642, "Kr–C": 0.1655, "Molière": 0.1616}, "formulas'_errors_in_%_of_r²SCAN's_distance": {"ZBL": 1.6, "Kr–C": 2.4, "Molière": 0.0}, "of_the_methods_but_Hartree–Fock": {"spread_in_%_of_r²SCAN's_distance": 0.0, "against_ZBL": "all stop the atoms closer together"}}]}, "momentum_transfer_cross_section": {"about": "The classical scattering integral of 1 − cos θ over the impact area, at that energy in the centre-of-mass frame, by our own quadrature. A calculated curve counts only where it's positive, so the pair's attraction is left out. The nuclear stopping is the energy that the moving atom loses to one at rest, integrated over the impact area, and so is that area times half its loss in a head-on collision. It's for the elements' mean masses, and leaves out electronic stopping.", "values": [{"energy_eV": 100, "area_Å²": {"r²SCAN": 1.67, "LDA": 1.65, "PBE0": 1.67, "ωB97M-V": 1.67, "Hartree–Fock": 1.7, "MP2": 1.67, "CCSD(T)": 1.67, "ZBL": 1.88, "Kr–C": 2.0, "Molière": 2.37}, "formulas'_errors_in_%_of_r²SCAN's_area": {"ZBL": 12.4, "Kr–C": 19.9, "Molière": 41.7}, "nuclear_stopping": {"Li on Ge": {"energy_in_the_laboratory_eV": 110, "eV_Å²": {"r²SCAN": 29.1, "ZBL": 32.7}}, "Ge on Li": {"energy_in_the_laboratory_eV": 1147, "eV_Å²": {"r²SCAN": 305.0, "ZBL": 343.0}}}}, {"energy_eV": 300, "area_Å²": {"r²SCAN": 0.851, "LDA": 0.844, "PBE0": 0.852, "ωB97M-V": 0.852, "Hartree–Fock": 0.86, "MP2": 0.852, "CCSD(T)": 0.853, "ZBL": 0.915, "Kr–C": 0.975, "Molière": 1.1}, "formulas'_errors_in_%_of_r²SCAN's_area": {"ZBL": 7.6, "Kr–C": 14.7, "Molière": 28.9}, "nuclear_stopping": {"Li on Ge": {"energy_in_the_laboratory_eV": 329, "eV_Å²": {"r²SCAN": 44.5, "ZBL": 47.9}}, "Ge on Li": {"energy_in_the_laboratory_eV": 3440, "eV_Å²": {"r²SCAN": 466.0, "ZBL": 501.0}}}}, {"energy_eV": 1000, "area_Å²": {"r²SCAN": 0.335, "LDA": 0.334, "PBE0": 0.335, "ωB97M-V": 0.335, "Hartree–Fock": 0.335, "MP2": 0.335, "CCSD(T)": 0.335, "ZBL": 0.366, "Kr–C": 0.385, "Molière": 0.395}, "formulas'_errors_in_%_of_r²SCAN's_area": {"ZBL": 9.4, "Kr–C": 14.9, "Molière": 18.0}, "nuclear_stopping": {"Li on Ge": {"energy_in_the_laboratory_eV": 1096, "eV_Å²": {"r²SCAN": 58.4, "ZBL": 63.9}}, "Ge on Li": {"energy_in_the_laboratory_eV": 11465, "eV_Å²": {"r²SCAN": 611.0, "ZBL": 668.0}}}}, {"energy_eV": 3000, "area_Å²": {"r²SCAN": 0.127, "LDA": 0.127, "PBE0": 0.127, "ωB97M-V": 0.127, "Hartree–Fock": 0.127, "MP2": 0.127, "CCSD(T)": 0.127, "ZBL": 0.136, "Kr–C": 0.139, "Molière": 0.135}, "formulas'_errors_in_%_of_r²SCAN's_area": {"ZBL": 6.5, "Kr–C": 9.4, "Molière": 6.3}, "nuclear_stopping": {"Li on Ge": {"energy_in_the_laboratory_eV": 3287, "eV_Å²": {"r²SCAN": 66.6, "ZBL": 70.9}}, "Ge on Li": {"energy_in_the_laboratory_eV": 34396, "eV_Å²": {"r²SCAN": 697.0, "ZBL": 742.0}}}}]}, "electronic_states": {"about": "In r²SCAN. The screening is the energy as a share of the bare nuclei's repulsion. The spin is the excess of electrons with one spin over those with the other, or 2S. Where S² is well over S(S + 1), the determinant mixes several spin states, and its spin needn't be the true ground state's. Other methods' spins are given where their lowest configuration's differs. A dipole is positive if the second atom's end is. The next configuration's energy is over the lowest's, and is given only where one that was run lies within 1 eV. It has to differ in its numbers of σ, π, δ or φ electrons, or of doubly filled orbitals.", "values": [{"distance_Å": 0.07, "screening": 0.589, "electrons": "16 σ, 15 π, 4 δ", "spin": 1, "S²": 0.76, "highest_filled_level_eV": -7.29, "dipole_D": -0.84, "starts_tried": 5}, {"distance_Å": 0.1, "screening": 0.492, "electrons": "16 σ, 15 π, 4 δ", "spin": 1, "S²": 0.76, "highest_filled_level_eV": -7.23, "dipole_D": -0.65, "starts_tried": 6}, {"distance_Å": 0.125, "screening": 0.429, "electrons": "16 σ, 15 π, 4 δ", "spin": 1, "S²": 0.76, "highest_filled_level_eV": -7.11, "dipole_D": -0.49, "starts_tried": 6}, {"distance_Å": 0.15, "screening": 0.374, "electrons": "16 σ, 15 π, 4 δ", "spin": 1, "S²": 0.76, "highest_filled_level_eV": -6.95, "dipole_D": -0.44, "starts_tried": 6}, {"distance_Å": 0.2, "screening": 0.285, "electrons": "16 σ, 15 π, 4 δ", "spin": 1, "S²": 0.76, "highest_filled_level_eV": -6.72, "dipole_D": -0.56, "starts_tried": 6}, {"distance_Å": 0.25, "screening": 0.219, "electrons": "16 σ, 15 π, 4 δ", "spin": 1, "S²": 0.76, "highest_filled_level_eV": -6.64, "dipole_D": -0.76, "starts_tried": 6}, {"distance_Å": 0.3, "screening": 0.172, "electrons": "16 σ, 15 π, 4 δ", "spin": 1, "S²": 0.76, "highest_filled_level_eV": -6.62, "dipole_D": -0.96, "starts_tried": 6}, {"distance_Å": 0.35, "screening": 0.14, "electrons": "16 σ, 15 π, 4 δ", "spin": 1, "S²": 0.76, "highest_filled_level_eV": -6.57, "dipole_D": -1.18, "starts_tried": 6}, {"distance_Å": 0.4, "screening": 0.116, "electrons": "16 σ, 15 π, 4 δ", "spin": 1, "S²": 0.76, "highest_filled_level_eV": -6.46, "dipole_D": -1.44, "starts_tried": 6}, {"distance_Å": 0.45, "screening": 0.0976, "electrons": "16 σ, 15 π, 4 δ", "spin": 1, "S²": 0.76, "highest_filled_level_eV": -6.27, "dipole_D": -1.73, "starts_tried": 6}, {"distance_Å": 0.5, "screening": 0.0822, "electrons": "16 σ, 15 π, 4 δ", "spin": 1, "S²": 0.76, "highest_filled_level_eV": -6.04, "dipole_D": -1.96, "starts_tried": 6}, {"distance_Å": 0.6, "screening": 0.0575, "electrons": "16 σ, 15 π, 4 δ", "spin": 1, "S²": 0.76, "highest_filled_level_eV": -5.65, "dipole_D": -2.02, "starts_tried": 6}, {"distance_Å": 0.7, "screening": 0.0399, "electrons": "16 σ, 15 π, 4 δ", "spin": 1, "S²": 0.76, "highest_filled_level_eV": -5.39, "dipole_D": -1.86, "starts_tried": 8}, {"distance_Å": 0.8, "screening": 0.0281, "electrons": "16 σ, 15 π, 4 δ", "spin": 1, "S²": 0.76, "highest_filled_level_eV": -5.2, "dipole_D": -1.77, "starts_tried": 8}, {"distance_Å": 0.9, "screening": 0.0202, "electrons": "16 σ, 15 π, 4 δ", "spin": 1, "S²": 0.76, "highest_filled_level_eV": -5.0, "dipole_D": -1.73, "starts_tried": 9}, {"distance_Å": 1.0, "screening": 0.015, "electrons": "16 σ, 15 π, 4 δ", "spin": 1, "S²": 0.76, "highest_filled_level_eV": -4.81, "dipole_D": -1.71, "starts_tried": 9}, {"distance_Å": 1.1, "screening": 0.0113, "electrons": "16 σ, 15 π, 4 δ", "spin": 1, "S²": 0.76, "highest_filled_level_eV": -4.6, "dipole_D": -1.71, "starts_tried": 9}, {"distance_Å": 1.2, "screening": 0.00857, "electrons": "16 σ, 15 π, 4 δ", "spin": 1, "S²": 0.76, "highest_filled_level_eV": -4.41, "dipole_D": -1.74, "next_configuration_eV": 0.93, "starts_tried": 9}, {"distance_Å": 1.3, "screening": 0.00649, "electrons": "16 σ, 15 π, 4 δ", "spin": 1, "S²": 0.76, "highest_filled_level_eV": -4.24, "dipole_D": -1.83, "next_configuration_eV": 0.49, "starts_tried": 9}, {"distance_Å": 1.4, "screening": 0.00487, "electrons": "16 σ, 15 π, 4 δ", "spin": 1, "S²": 0.76, "highest_filled_level_eV": -4.08, "dipole_D": -1.97, "spin_in_other_methods": {"Hartree–Fock": 3}, "next_configuration_eV": 0.01, "starts_tried": 11}, {"distance_Å": 1.5, "screening": 0.00311, "electrons": "17 σ, 14 π, 4 δ", "spin": 3, "S²": 3.75, "highest_filled_level_eV": -4.06, "dipole_D": -3.42, "next_configuration_eV": 0.44, "starts_tried": 11}, {"distance_Å": 1.6, "screening": 0.00162, "electrons": "17 σ, 14 π, 4 δ", "spin": 3, "S²": 3.75, "highest_filled_level_eV": -4.23, "dipole_D": -3.77, "next_configuration_eV": 0.84, "starts_tried": 12}, {"distance_Å": 1.8, "screening": -0.000605, "electrons": "17 σ, 14 π, 4 δ", "spin": 3, "S²": 3.75, "highest_filled_level_eV": -4.5, "dipole_D": -4.31, "starts_tried": 12}, {"distance_Å": 2.0, "screening": -0.00202, "electrons": "17 σ, 14 π, 4 δ", "spin": 3, "S²": 3.75, "highest_filled_level_eV": -4.29, "dipole_D": -4.82, "starts_tried": 12}]}, "convergence_with_the_basis": [{"distance_Å": 0.15, "r²SCAN_eV": {"double_zeta": 3458.2, "triple_zeta": 3448.0, "quadruple_zeta": 3446.6}, "triple_over_quadruple_in_%": 0.0}, {"distance_Å": 0.45, "r²SCAN_eV": {"double_zeta": 301.3, "triple_zeta": 299.7, "quadruple_zeta": 299.5}, "triple_over_quadruple_in_%": 0.1}, {"distance_Å": 0.9, "r²SCAN_eV": {"double_zeta": 31.31, "triple_zeta": 31.09, "quadruple_zeta": 31.05}, "triple_over_quadruple_in_%": 0.1}, {"distance_Å": 1.5, "r²SCAN_eV": {"double_zeta": 2.933, "triple_zeta": 2.866, "quadruple_zeta": 2.861}, "triple_over_quadruple_in_%": 0.2}], "against_VASP": {"about": "How close VASP's PAW files can come. These are other runs than those above: r²SCAN without spin and with Fermi smearing of 0.3 eV, for the pair and its atoms, so that both codes treat spin and occupations alike. The values are free energies. VASP had its PBE-made files, a cubic box of 11 Å and the stated cutoff. Its error is against PySCF with all electrons, and includes those of its frozen cores, its overlapping spheres, its cutoff and its box, and that of PySCF's basis. The box's reached 3.5% in tests with Cs, at 3 eV. VASP's error is given as a percentage only where the all-electron repulsion is over 3 eV. A null is a run that didn't converge or finish, as VASP's may not where its spheres overlap far.", "values": [{"distance_Å": 0.5, "all_electrons_eV": 227.0, "VASP_eV": {"Li and Ge at 400 eV": 65.94, "Li_sv and Ge_d at 500 eV": 210.4, "Li_AE_GW and Ge_sv_GW at 900 eV": 426.8}, "error_in_%": {"Li and Ge at 400 eV": -71.0, "Li_sv and Ge_d at 500 eV": -7.3, "Li_AE_GW and Ge_sv_GW at 900 eV": 88.0}}, {"distance_Å": 0.6, "all_electrons_eV": 132.2, "VASP_eV": {"Li and Ge at 400 eV": 47.88, "Li_sv and Ge_d at 500 eV": 81.05, "Li_AE_GW and Ge_sv_GW at 900 eV": 232.7}, "error_in_%": {"Li and Ge at 400 eV": -63.8, "Li_sv and Ge_d at 500 eV": -38.7, "Li_AE_GW and Ge_sv_GW at 900 eV": 76.0}}, {"distance_Å": 0.7, "all_electrons_eV": 78.54, "VASP_eV": {"Li and Ge at 400 eV": 35.74, "Li_sv and Ge_d at 500 eV": 4.284, "Li_AE_GW and Ge_sv_GW at 900 eV": 128.1}, "error_in_%": {"Li and Ge at 400 eV": -54.5, "Li_sv and Ge_d at 500 eV": -94.5, "Li_AE_GW and Ge_sv_GW at 900 eV": 63.1}}, {"distance_Å": 0.8, "all_electrons_eV": 48.28, "VASP_eV": {"Li and Ge at 400 eV": 27.17, "Li_sv and Ge_d at 500 eV": -24.74, "Li_AE_GW and Ge_sv_GW at 900 eV": 71.65}, "error_in_%": {"Li and Ge at 400 eV": -43.7, "Li_sv and Ge_d at 500 eV": -151.2, "Li_AE_GW and Ge_sv_GW at 900 eV": 48.4}}, {"distance_Å": 0.9, "all_electrons_eV": 30.88, "VASP_eV": {"Li and Ge at 400 eV": 20.82, "Li_sv and Ge_d at 500 eV": -15.8, "Li_AE_GW and Ge_sv_GW at 900 eV": 41.31}, "error_in_%": {"Li and Ge at 400 eV": -32.6, "Li_sv and Ge_d at 500 eV": -151.2, "Li_AE_GW and Ge_sv_GW at 900 eV": 33.8}}, {"distance_Å": 1.0, "all_electrons_eV": 20.47, "VASP_eV": {"Li and Ge at 400 eV": 15.88, "Li_sv and Ge_d at 500 eV": -2.248, "Li_AE_GW and Ge_sv_GW at 900 eV": 24.88}, "error_in_%": {"Li and Ge at 400 eV": -22.4, "Li_sv and Ge_d at 500 eV": -111.0, "Li_AE_GW and Ge_sv_GW at 900 eV": 21.5}}, {"distance_Å": 1.1, "all_electrons_eV": 13.94, "VASP_eV": {"Li and Ge at 400 eV": 11.95, "Li_sv and Ge_d at 500 eV": 5.159, "Li_AE_GW and Ge_sv_GW at 900 eV": 15.75}, "error_in_%": {"Li and Ge at 400 eV": -14.3, "Li_sv and Ge_d at 500 eV": -63.0, "Li_AE_GW and Ge_sv_GW at 900 eV": 13.0}}, {"distance_Å": 1.2, "all_electrons_eV": 9.622, "VASP_eV": {"Li and Ge at 400 eV": 8.798, "Li_sv and Ge_d at 500 eV": 7.792, "Li_AE_GW and Ge_sv_GW at 900 eV": 10.37}, "error_in_%": {"Li and Ge at 400 eV": -8.6, "Li_sv and Ge_d at 500 eV": -19.0, "Li_AE_GW and Ge_sv_GW at 900 eV": 7.8}}, {"distance_Å": 1.3, "all_electrons_eV": 6.648, "VASP_eV": {"Li and Ge at 400 eV": 6.321, "Li_sv and Ge_d at 500 eV": 6.647, "Li_AE_GW and Ge_sv_GW at 900 eV": 6.965}, "error_in_%": {"Li and Ge at 400 eV": -4.9, "Li_sv and Ge_d at 500 eV": 0.0, "Li_AE_GW and Ge_sv_GW at 900 eV": 4.8}}, {"distance_Å": 1.4, "all_electrons_eV": 4.534, "VASP_eV": {"Li and Ge at 400 eV": 4.414, "Li_sv and Ge_d at 500 eV": 4.73, "Li_AE_GW and Ge_sv_GW at 900 eV": 4.674}, "error_in_%": {"Li and Ge at 400 eV": -2.7, "Li_sv and Ge_d at 500 eV": 4.3, "Li_AE_GW and Ge_sv_GW at 900 eV": 3.1}}, {"distance_Å": 1.5, "all_electrons_eV": 2.988, "VASP_eV": {"Li and Ge at 400 eV": 2.953, "Li_sv and Ge_d at 500 eV": 3.112, "Li_AE_GW and Ge_sv_GW at 900 eV": 3.06}}, {"distance_Å": 1.6, "all_electrons_eV": 1.805, "VASP_eV": {"Li and Ge at 400 eV": 1.805, "Li_sv and Ge_d at 500 eV": 1.871, "Li_AE_GW and Ge_sv_GW at 900 eV": 1.852}}]}, "run_times": ["a free atom's levels in PySCF, in r²SCAN and then Hartree–Fock, to choose its frozen core, 2 runs (1 atoms): 3 s each on 16 vCPUs (AMD EPYC).", "all-electron runs of a free atom in PySCF: a search of its configurations in r²SCAN, and then LDA, PBE0, ωB97M-V, Hartree–Fock, MP2 and CCSD(T), 2 runs (1 atoms): 7 to 219 s each on 16 vCPUs (AMD EPYC).", "all-electron runs of the pair at each distance in PySCF: a search of its configurations in r²SCAN, and then LDA, PBE0, ωB97M-V, Hartree–Fock, MP2 and CCSD(T) (2 atoms): 3,196 s on 16 vCPUs (AMD EPYC).", "a search of the pair's configurations, in all-electron Hartree–Fock in PySCF (2 atoms): 85 s on 16 vCPUs (Intel Xeon).", "all-electron r²SCAN single points without spin in PySCF, of the pair and its atoms (2 atoms): 24 s on 16 vCPUs (AMD EPYC)."]}